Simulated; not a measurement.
{"formula": "Sr2Zn3In4Ga", "space_group": "P-4m2", "property": "Bader charges", "method": {"name": "r²SCAN, with Bader's analysis of the density", "program": "our DFT code", "known_error": "In our tests on over 100 crystals, our DFT code's and VASP's mean charges of an element differed by 0.01 e in the median, and by about 0.3 e at most, in perchlorates, where our DFT code's match a calculation with all the electrons."}, "notes": ["Sites are numbered by element in the order of the structure's list, and are given only where an element's atoms differ by 0.05 e or more.", "A Bader charge is not an oxidation state: in a salt it's usually smaller, and in an alloy it also counts how the atoms share the space.", "Our own script averages the atoms' charges, and gives any maximum of the density on a bond between two like atoms of a non-metal or metalloid to those atoms.", "Electrons between the atoms, as in an electride, count as an atom's unless the density has a maximum there."], "values": {"mean_charges_e": {"Sr": 1.38, "Zn": -0.36, "In": -0.34, "Ga": -0.33}, "charges_of_unlike_sites_e": {"Zn1": -0.2, "Zn2": -0.44, "In1": -0.23, "In2": -0.23, "In3": -0.45}, "mean_basin_volumes_Å3": {"Sr": 20.7, "Zn": 21.6, "In": 27.7, "Ga": 23.2}}, "structure": {"cell": {"a": 4.533, "c": 11.679}, "sites": [["Sr", "2g", 0, 0.5, 0.2468], ["Zn", "1a", 0, 0, 0], ["Zn", "2g", 0, 0.5, 0.6394], ["In", "1c", 0.5, 0.5, 0.5], ["In", "1d", 0, 0, 0.5], ["In", "2g", 0, 0.5, 0.8656], ["Ga", "1b", 0.5, 0.5, 0]], "relaxed_in": "r²SCAN", "starting_structure": "a calculated one from the Alexandria database"}, "ground_state": {"method": "r²SCAN", "program": "our DFT code", "energy_above_hull_meV_per_atom": 38, "magnetic_order": "none"}, "run_times": {"this_property": ["Our DFT code, r²SCAN single point with Bader charges (10 atoms, 384 k-points): 41 s on 4 vCPUs (AMD EPYC)."]}}